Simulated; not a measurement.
{"title": "First ligand exchange, on hydroxylated rutile SnO₂(110), with 4.7 terminal OH and 4.7 bridging OH per nm²: InMe₃ binds at O–H and loses Me as CH₄", "sort": "first ligand exchange", "process": "Steps of this sort occur in a precursor's half-cycle of atomic layer deposition. These molecules and this surface are one of many combinations that were calculated for comparison, and need not be a working process.", "equation": "O–H* + InMe₃ → O–InMe₂* + CH₄", "notation": "A star marks what is bound to the surface. Me is methyl.", "surface": "hydroxylated rutile SnO₂(110), with 4.7 terminal OH and 4.7 bridging OH per nm²", "molecules": ["InMe₃, trimethylindium (TMIn)", "CH₄, methane"], "series": [{"series": "on several surfaces: InMe₃ binds at X–H and loses Me as CH₄", "what_changes": "the surface", "here": "hydroxylated rutile SnO₂(110), with 4.7 terminal OH and 4.7 bridging OH per nm²"}, {"series": "on hydroxylated rutile SnO₂(110), with 4.7 terminal OH and 4.7 bridging OH per nm²: MMe₃ binds at O–H and loses Me as CH₄", "what_changes": "the central atom M", "here": "In"}], "method": {"slab": "The slab was cut from the bulk crystal, with 4 trilayers, of which the lowest 2 are held. Water was split on it, at places that were sought with the learned potential PET-MAD and ranked in r²SCAN+rVV10. Its back has the same ending, which is held too. The cell has r²SCAN+rVV10's own lattice constants. Binding on this face changes with the number of layers. On the bare slab, split water is bound about 0.1 eV (6%) more weakly than with five or six. For this record DFT relaxed all but the 90 held atoms of the slab's 180 (Sn₄₈H₂₄O₁₀₈), in a periodic cell of 11.71 by 11.71 Å at 70° (1.29 nm²) that is 32.5 Å high.", "dft": "Plane-wave PAW DFT in our DFT code, with a cutoff of 540 eV (around which the plane waves fade out), the Γ point alone, Gaussian smearing of 0.01 eV and a dipole correction. Each gas is one molecule in a box, at the same cutoff. Structures were converged on r²SCAN+rVV10's own forces, to 0.03 eV/Å unless a doubt says otherwise, by our optimiser, in which a learned potential only chooses the next point. Each energy is then a single point with a search for lower electronic states, magnetic ones included. The values in HSE06-D3(BJ), rev-vdW-DF2 and RPBE are such single points on r²SCAN+rVV10's structures, and not those methods' own minima or saddles. RPBE has no dispersion term, so can put a state that dispersion binds, as it does a large adsorbed molecule, far too high.", "search": "Paths were searched with the potential PET-MAD (PET-MAD-S 1.6, learned from r²SCAN without spin), with D3(BJ) added. From 28 choices of reacting atoms it relaxed 216 poses with the bonds half made, tried to climb from 32 of them to saddles, and drove the bonds from 20 other starts, and found 40 paths, repeats included. The choices were of these sorts: at an OH bonded to one Sn, with that group's own hydrogen; at an OH bonded to two Sn, with that group's own hydrogen; at an OH bonded to two Sn, with the proton of a neighbour, an OH bonded to one Sn; at an OH bonded to one Sn, with the proton of a neighbour, an OH bonded to one Sn; at an OH bonded to one Sn, with the proton of a neighbour, an OH bonded to two Sn; at an OH bonded to two Sn, with the proton of a neighbour, an OH bonded to two Sn; at an OH bonded to two Sn, with that group's own hydrogen, from a start that also touches an OH bonded to one Sn; at an OH bonded to one Sn, with that group's own hydrogen, from a start that also touches an OH bonded to two Sn; and 3 more. A second learned potential made 190 further searches for saddles and relaxed 200 poses of the adsorbed gas. The path that is given began as the second potential's proposal. One of the lowest paths was then tried in DFT. Each saddle has a negative curvature in DFT, and was followed down on both sides. A lower path, or another reaction altogether, may exist. Any barrier between the gas and the path's start wasn't searched for in DFT.", "zero_point_terms": "They are harmonic, from the vibrations of 20 atoms at and around the reacting bonds, with all the others held. Each is for r²SCAN+rVV10's own states, and needn't suit a method whose value is between others.", "warnings": "The optimiser's points go through the program's interface for dynamics, which can warn of a trajectory's energy whenever the search jumps to an unrelated structure. A real change of electronic state at a given structure shows against its single point, and is then listed as a doubt."}, "known_errors": ["This sort of step missed our check against measurements. Against 4 measured apparent activation energies, of silanes with silica's OH and of water with Al–CH₃, with zero-point terms added, r²SCAN+rVV10 was off by 0.27 eV on average (31% of their mean size), and too low in 2. On the same structures the error was 0.26 eV (30%) in HSE06-D3(BJ), 0.28 eV (33%) in rev-vdW-DF2, 0.48 eV (56%) in RPBE. Of 5 differences over 0.3 eV between those cases, r²SCAN+rVV10 had the right sign in 3, and was off by 0.45 eV (55%) on average. One reference was measured in supercritical CO₂, and one is our slope through two measured rates. No barrier of a metal precursor, or on a nitride, was checked. As a rough test of energies, one molecule's ligand exchanges in r²SCAN+rVV10 released this share of a whole cycle's measured heat, which includes the film's condensation: 72% for Al₂O₃.", "In 97 random steps of this kind, searched with one potential, a second search with twice the tries found a path more than 0.1 eV lower, or one with no barrier, in 16, where barriers averaged 0.9 eV. Three slower ones hadn't ended, and neither search can find a mechanism that wasn't among its routes.", "On our structures, mostly of non-metals, VASP's single points repeated 133 of r²SCAN+rVV10's barriers to 0.008 eV on average (1% of their mean size), and 159 reaction energies to 0.012 eV (1%). A finer k-mesh moved such values by under 0.01 eV on average (under 1%), and by 0.17 eV at most.", "Energies are electronic ones, extrapolated to no smearing, with no zero-point, thermal or entropy terms and no spin–orbit coupling. They hold for this slab and coverage, and the slab's size wasn't varied for this case."], "doubts": ["Some of these results are doubtful; see the notes after them."], "reacting_bonds": {"site_and_mechanism": "at an OH bonded to two Sn, with the proton of a neighbour, an OH bonded to one Sn", "bonds_to_form": ["H175–C186", "In181–O161"], "bonds_to_break": ["O174–H175", "In181–C186"]}, "outcome": "One saddle was found on the path.", "values": [{"quantity": "barrier", "definition": "The energy of the saddle less that of the adsorbed complex. The path itself starts 0.03 eV above the latter, and no barrier between those two was calculated.", "eV": {"r²SCAN+rVV10": 0.2, "HSE06-D3(BJ)": 0.25, "rev-vdW-DF2": 0.26, "RPBE": 0.5}, "agreement": "The slab's 3 methods with dispersion span 0.06 eV, or 30% of r²SCAN+rVV10's value.", "zero_point_term_to_add_eV": {"r²SCAN+rVV10": -0.06}}, {"quantity": "saddle's energy from the gas", "definition": "The energy of the saddle less that of the reactants apart. It's negative where the saddle lies below the gas's level.", "eV": {"r²SCAN+rVV10": -0.69, "HSE06-D3(BJ)": -0.67, "rev-vdW-DF2": -0.42, "RPBE": 0.66}, "agreement": "The slab's 3 methods with dispersion agree on the sign, and span 0.27 eV, or 39% of r²SCAN+rVV10's value. RPBE, without dispersion, has the opposite sign to r²SCAN+rVV10.", "zero_point_term_to_add_eV": {"r²SCAN+rVV10": -0.03}}, {"quantity": "reverse barrier", "definition": "The energy of the saddle less that of the path's end.", "eV": {"r²SCAN+rVV10": 1.72, "HSE06-D3(BJ)": 1.71, "rev-vdW-DF2": 1.66, "RPBE": 1.84}, "agreement": "The slab's 3 methods with dispersion span 0.06 eV, or 3% of r²SCAN+rVV10's value.", "zero_point_term_to_add_eV": {"r²SCAN+rVV10": -0.09}}, {"quantity": "largest rise", "definition": "Each method's own largest rise from one state to a later one, between the reactants and the products, among the states that it calculated. In r²SCAN+rVV10 it's from the adsorbed complex to the saddle.", "eV": {"r²SCAN+rVV10": 0.2, "HSE06-D3(BJ)": 0.25, "rev-vdW-DF2": 0.26, "RPBE": 0.66}, "agreement": "The slab's 3 methods with dispersion span 0.06 eV, or 30% of r²SCAN+rVV10's value.", "zero_point_term_to_add_eV": {"r²SCAN+rVV10": -0.06}}, {"quantity": "adsorption energy", "definition": "The energy of the adsorbed complex less that of the reactants apart. It's negative where the gas binds, before it reacts. Only places near the reacting sites were searched.", "eV": {"r²SCAN+rVV10": -0.89, "HSE06-D3(BJ)": -0.93, "rev-vdW-DF2": -0.68, "RPBE": 0.16}, "agreement": "The slab's 3 methods with dispersion agree on the sign, and span 0.25 eV, or 28% of r²SCAN+rVV10's value. RPBE, without dispersion, has the opposite sign to r²SCAN+rVV10.", "zero_point_term_to_add_eV": {"r²SCAN+rVV10": 0.03}}, {"quantity": "reaction energy", "definition": "The energy of the products apart less that of the reactants apart. It's negative where the step releases energy. The surface after was relaxed from this path's end, and may not be in its lowest form.", "eV": {"r²SCAN+rVV10": -2.23, "HSE06-D3(BJ)": -2.19, "rev-vdW-DF2": -1.93, "RPBE": -1.29}, "agreement": "The slab's 3 methods with dispersion agree on the sign, and span 0.30 eV, or 13% of r²SCAN+rVV10's value. RPBE, without dispersion, has the same sign as r²SCAN+rVV10.", "zero_point_term_to_add_eV": {"r²SCAN+rVV10": 0.04}}, {"quantity": "reaction energy before anything leaves", "definition": "The energy of the path's end less that of the reactants apart.", "eV": {"r²SCAN+rVV10": -2.41, "HSE06-D3(BJ)": -2.38, "rev-vdW-DF2": -2.08, "RPBE": -1.19}, "agreement": "The slab's 3 methods with dispersion agree on the sign, and span 0.33 eV, or 14% of r²SCAN+rVV10's value. RPBE, without dispersion, has the same sign as r²SCAN+rVV10.", "zero_point_term_to_add_eV": {"r²SCAN+rVV10": 0.06}}, {"quantity": "desorption energy of what leaves", "definition": "The energy of the products apart less that of the path's end. It includes the surface's relaxation afterwards, and no barrier to it was searched for.", "eV": {"r²SCAN+rVV10": 0.18, "HSE06-D3(BJ)": 0.2, "rev-vdW-DF2": 0.15, "RPBE": -0.1}, "agreement": "The slab's 3 methods with dispersion agree on the sign, and span 0.05 eV, or 28% of r²SCAN+rVV10's value. RPBE, without dispersion, has the opposite sign to r²SCAN+rVV10.", "zero_point_term_to_add_eV": {"r²SCAN+rVV10": -0.02}}], "rate_constants": {"about": "log₁₀ of rates in s⁻¹ over one saddle at one site, by harmonic transition-state theory. Each takes its method's energies, and r²SCAN+rVV10's quantum vibrations of the atoms that the zero-point terms cover, with those under 50 cm⁻¹ raised to that. The spread is that of the methods with dispersion. It isn't the whole error, since tunnelling, other paths, anharmonic motion and the other atoms' entropy are left out. None is given where a barrier is too low for the theory, or from a molecule that the method binds by under 3kT. They haven't been checked against measurements, and aren't rates of growth or etching.", "tables": [{"of": "From the gas over the saddle. It's for a free site and an ideal gas at 1 Torr, and holds while adsorbed molecules mostly desorb again. None is given where they would mostly fill the site.", "rates": [{"celsius": 100, "log10_per_second": {"r²SCAN+rVV10": null, "HSE06-D3(BJ)": null, "rev-vdW-DF2": 4.6, "RPBE": -9.8}}, {"celsius": 200, "log10_per_second": {"r²SCAN+rVV10": null, "HSE06-D3(BJ)": null, "rev-vdW-DF2": 3.4, "RPBE": -8.0}}, {"celsius": 300, "log10_per_second": {"r²SCAN+rVV10": null, "HSE06-D3(BJ)": null, "rev-vdW-DF2": 2.7, "RPBE": -6.8}}, {"celsius": 400, "log10_per_second": {"r²SCAN+rVV10": 4.2, "HSE06-D3(BJ)": 4.1, "rev-vdW-DF2": 2.2, "RPBE": -5.9}, "spread_in_decades": 2.0}]}, {"of": "From the adsorbed complex over the saddle. The molecule can desorb instead, so this doesn't rank gases by how readily they react.", "rates": [{"celsius": 100, "log10_per_second": {"r²SCAN+rVV10": 9.5, "HSE06-D3(BJ)": 8.8, "rev-vdW-DF2": 8.7, "RPBE": null}, "spread_in_decades": 0.8}, {"celsius": 200, "log10_per_second": {"r²SCAN+rVV10": 9.8, "HSE06-D3(BJ)": 9.3, "rev-vdW-DF2": 9.2, "RPBE": null}, "spread_in_decades": 0.6}, {"celsius": 300, "log10_per_second": {"r²SCAN+rVV10": 10.0, "HSE06-D3(BJ)": 9.6, "rev-vdW-DF2": 9.5, "RPBE": null}, "spread_in_decades": 0.5}, {"celsius": 400, "log10_per_second": {"r²SCAN+rVV10": 10.2, "HSE06-D3(BJ)": 9.8, "rev-vdW-DF2": 9.8, "RPBE": null}, "spread_in_decades": 0.4}]}, {"of": "Backwards from the path's end over the saddle. The molecule can desorb instead, so this doesn't rank gases by how readily they react.", "rates": [{"celsius": 100, "log10_per_second": {"r²SCAN+rVV10": -11.3, "HSE06-D3(BJ)": -11.1, "rev-vdW-DF2": -10.5, "RPBE": null}, "spread_in_decades": 0.8}, {"celsius": 200, "log10_per_second": {"r²SCAN+rVV10": -6.8, "HSE06-D3(BJ)": -6.7, "rev-vdW-DF2": -6.2, "RPBE": null}, "spread_in_decades": 0.6}, {"celsius": 300, "log10_per_second": {"r²SCAN+rVV10": -3.8, "HSE06-D3(BJ)": -3.7, "rev-vdW-DF2": null, "RPBE": null}}]}]}, "notes": ["A separate search over sites and conformers found no product of this equation alone that lies more than 0.05 eV below this path's.", "DFT's first path began with a bond already parted or formed, and the way there raised its top to -0.54 eV from the reactants apart in r²SCAN+rVV10. It then tried the proposed paths that start whole and whose saddles lay below that. This record gives the second path. The first's last energy is -2.23 eV."], "states": {"about": "All of these are r²SCAN+rVV10's, unless a key names another method. An atom's number is its place in the cell, and a bonded neighbour is any atom within about 1.3 times the sum of the covalent radii, which at a saddle can be a mere contact. Energies count from the surface before the step, with any arriving gas far away. An imaginary wavenumber is from DFT's curvature along a direction that the optimiser's model gave, so its size is a lower limit. Stiff vibrations are the harmonic ones above 1300 cm⁻¹, of the atoms around the reacting bonds alone. A slab's gap and edges are those of the whole thin slab at its k-points, surface states and underside included, so they aren't the material's own. Where a molecule has no bound empty level, its LUMO is a state of its box. The dipole is the whole cell's, and is positive where its positive end is on top.", "in_order": [{"state": "the surface before the step", "is": "a minimum", "lengths_Å": {"O174–H175": 0.97}, "stiff_vibrations_per_cm": [3002, 3735], "bonded_neighbours_Å": {"O161": "H167 1.00, Sn150 2.10, Sn147 2.11", "O174": "H175 0.97, Sn144 2.02", "H175": "O174 0.97"}, "bader_charges_e": {"O161": -1.27, "O174": -1.24, "H175": 0.59}, "gap_eV": {"r²SCAN+rVV10": 2.29, "HSE06-D3(BJ)": 3.39}, "band_edges_from_the_vacuum_eV": {"r²SCAN+rVV10": {"highest_filled": -7.49, "lowest_empty": -5.2}, "HSE06-D3(BJ)": {"highest_filled": -8.39, "lowest_empty": -5.0}}, "dipole_e_Å": -0.01}, {"state": "the arriving gas", "is": "a molecule of InC₃H₉", "lengths_Å": {"In181–C186": 2.17}, "bonded_neighbours_Å": {"In181": "C182 2.17, C186 2.17, C190 2.17", "C186": "H187 1.09, H188 1.09, H189 1.09, In181 2.17"}, "bader_charges_e": {"In181": 1.23, "C186": -0.38}, "homo_lumo_gap_eV": {"r²SCAN+rVV10": 4.75, "HSE06-D3(BJ)": 5.39}}, {"state": "the adsorbed complex", "is": "a minimum off the path, the lowest that was found with the gas whole, which may lie at another site", "energy_eV": -0.89, "lengths_Å": {"In181–C186": 2.18, "In181–O171": 2.37, "In181–H180": 2.68}, "bonded_neighbours_Å": {"O171": "H180 0.98, Sn140 2.05, In181 2.37", "H180": "O171 0.98", "In181": "C186 2.18, C190 2.18, C182 2.19, O171 2.37", "C186": "H188 1.09, H189 1.09, H187 1.09, In181 2.18"}, "bader_charges_e": {"O171": -1.27, "H180": 0.62, "In181": 1.3, "C186": -0.38, "sum over the atoms from the gas": -0.01}, "gap_eV": {"r²SCAN+rVV10": 0.39, "HSE06-D3(BJ)": 1.1}, "dipole_e_Å": -0.25, "other_bonds_since_the_reactants": "O171–In181 formed"}, {"state": "the path's start", "is": "a minimum", "energy_eV": -0.85, "lengths_Å": {"H175–C186": 2.09, "In181–O161": 2.3, "O174–H175": 0.98, "In181–C186": 2.22}, "other_bonds_since_the_reactants": "H167–O174 formed, and O161–H167 parted"}, {"state": "the saddle", "is": "a saddle", "energy_eV": -0.69, "lengths_Å": {"H175–C186": 1.55, "In181–O161": 2.2, "O174–H175": 1.15, "In181–C186": 2.37}, "angles_deg": {"O174–H175–C186": 162, "In181–C186–H175": 76, "C186–In181–O161": 105}, "imaginary_wavenumber_per_cm": 664, "bonded_neighbours_Å": {"O161": "Sn147 2.03, Sn150 2.03, In181 2.20", "O174": "H167 0.98, H175 1.15, Sn144 2.10", "H175": "O174 1.15", "In181": "C182 2.16, C190 2.16, C186 2.37, O161 2.20", "C186": "H189 1.09, H188 1.10, H187 1.10, In181 2.37"}, "bader_charges_e": {"O161": -1.3, "O174": -1.25, "H175": 0.53, "In181": 1.39, "C186": -0.47}, "gap_eV": {"r²SCAN+rVV10": 1.25, "HSE06-D3(BJ)": 1.96}, "dipole_e_Å": 0.14, "other_bonds_since_the_reactants": "H167–O174 formed, and O161–H167 parted"}, {"state": "the path's end", "is": "a minimum", "energy_eV": -2.41, "lengths_Å": {"H175–C186": 1.09, "In181–O161": 2.17, "O174–H175": 3.12, "In181–C186": 4.42}, "bonded_neighbours_Å": {"O161": "Sn147 2.04, Sn150 2.05, In181 2.17", "O174": "H167 0.97, Sn144 2.08, In181 2.24", "H175": "C186 1.09", "In181": "C182 2.15, C190 2.16, O161 2.17, O174 2.24", "C186": "H188 1.09, H187 1.09, H175 1.09, H189 1.09"}, "bader_charges_e": {"O161": -1.3, "O174": -1.25, "H175": 0.01, "In181": 1.46, "C186": 0.0}, "gap_eV": {"r²SCAN+rVV10": 1.44, "HSE06-D3(BJ)": 2.15}, "dipole_e_Å": 0.18, "other_bonds_since_the_reactants": "H167–O174 and O174–In181 formed, and O161–H167 parted"}, {"state": "the surface after the step", "is": "a minimum", "lengths_Å": {"In181–O161": 2.17}, "bonded_neighbours_Å": {"O161": "Sn147 2.04, Sn150 2.05, In181 2.17", "O174": "H167 0.97, Sn144 2.08, In181 2.25", "In181": "C182 2.15, C190 2.16, O161 2.17, O174 2.25"}, "bader_charges_e": {"O161": -1.3, "O174": -1.25, "In181": 1.46}, "gap_eV": {"r²SCAN+rVV10": 1.46, "HSE06-D3(BJ)": 2.18}, "band_edges_from_the_vacuum_eV": {"r²SCAN+rVV10": {"highest_filled": -6.41, "lowest_empty": -4.94}, "HSE06-D3(BJ)": {"highest_filled": -6.92, "lowest_empty": -4.75}}, "dipole_e_Å": 0.17, "other_bonds_since_the_reactants": "H167–O174 and O174–In181 formed, and O161–H167 parted"}, {"state": "the leaving gas", "is": "a molecule of CH₄", "lengths_Å": {"H175–C186": 1.09}, "bonded_neighbours_Å": {"H175": "C186 1.09", "C186": "H189 1.09, H188 1.09, H175 1.09, H187 1.09"}, "bader_charges_e": {"H175": -0.01, "C186": 0.02}, "homo_lumo_gap_eV": {"r²SCAN+rVV10": 9.73, "HSE06-D3(BJ)": 10.18}}]}, "structures": {"about": "Positions in Å of the reacting groups and the atoms that hold them, with the vacuum along +z. The slab is periodic in its plane, so two bonded atoms may be printed a cell apart. The minima and saddles are r²SCAN+rVV10's.", "the path's start": "Sn144 5.92 8.29 18.46; Sn147 2.71 10.15 18.51; Sn150 5.26 11.94 18.48; O161 4.04 10.97 19.79; H167 6.88 9.22 20.73; O174 6.10 8.61 20.59; H175 5.33 9.02 21.06; In181 3.71 11.25 22.05; C182 5.05 12.91 22.48; H183 6.10 12.61 22.52; H184 4.78 13.31 23.46; H185 4.94 13.71 21.74; C186 4.19 9.21 22.79; H187 3.63 9.22 23.73; H188 5.22 8.97 23.06; H189 3.76 8.39 22.21; C190 1.55 11.52 22.22; H191 1.24 11.30 23.24; H192 1.32 12.56 21.99; H193 1.04 10.84 21.55", "the saddle": "Sn144 5.91 8.30 18.51; Sn147 2.70 10.15 18.49; Sn150 5.27 11.94 18.46; O161 4.05 10.98 19.77; H167 6.75 9.16 20.79; O174 5.97 8.60 20.58; H175 5.15 8.81 21.36; In181 4.01 10.96 21.96; C182 5.81 11.92 22.68; H183 6.69 11.37 22.36; H184 5.77 11.92 23.77; H185 5.88 12.94 22.33; C186 4.20 8.68 22.58; H187 4.36 9.06 23.59; H188 4.76 7.73 22.59; H189 3.15 8.42 22.48; C190 1.92 11.32 22.35; H191 1.69 11.14 23.41; H192 1.70 12.36 22.12; H193 1.31 10.66 21.74", "the path's end": "Sn144 5.90 8.30 18.53; Sn147 2.70 10.14 18.47; Sn150 5.27 11.94 18.47; O161 4.04 10.97 19.78; H167 6.77 8.85 20.82; O174 5.85 8.61 20.58; H175 5.53 5.70 21.66; In181 4.61 10.11 21.69; C182 5.99 11.45 22.66; H183 7.02 11.12 22.52; H184 5.76 11.46 23.72; H185 5.89 12.46 22.26; C186 5.37 5.89 22.72; H187 5.67 6.90 22.96; H188 5.96 5.18 23.30; H189 4.31 5.75 22.97; C190 2.90 9.20 22.63; H191 3.05 9.29 23.70; H192 2.00 9.75 22.35; H193 2.76 8.15 22.38"}, "notes_on_the_results": {"doubts": ["By the path's start, O161–H167 parted too. The equation doesn't show that, and the energies include it."]}, "run_times": ["search for the step's paths with the learned potential PET-MAD and D3(BJ) (193 atoms): 11,443 s on 16 vCPUs (AMD EPYC).", "first guesses at the step's saddles with the learned potential PET-MAD and D3(BJ) (193 atoms): 927 s on 16 vCPUs (AMD EPYC).", "searches for saddles and their ends with a learned potential, and not DFT, 3 runs (193 atoms): 53 to 251 s each on one shared H100.", "turning groups about their bonds, with no energies: 3 s on 4 vCPUs (AMD EPYC).", "relaxations with a learned potential, and not DFT, 2 runs (188 to 193 atoms): 50 s each on one shared H100.", "checks of the proposed structures with the learned potential PET-MAD and D3(BJ), 2 runs (193 atoms): 83 to 622 s each on 8 vCPUs (AMD EPYC).", "r²SCAN+rVV10 relaxation in our DFT code, with the learned potential PET-MAD choosing the steps, 13 runs (180 to 193 atoms): 51 to 299 s each on 16 vCPUs (AMD EPYC, Intel Xeon).", "r²SCAN+rVV10 single point in our DFT code, with a search for lower electronic states, 22 runs (180 to 193 atoms): 71 to 723 s each on 16 vCPUs (AMD EPYC, AMD EPYC 9755, Intel Xeon, Intel Xeon 6975P-C).", "r²SCAN+rVV10 relaxation of a molecule in our DFT code, with the learned potential PET-MAD choosing the steps, 5 runs (5 to 13 atoms): 15 to 66 s each on 8 vCPUs (AMD EPYC, Intel Xeon).", "r²SCAN+rVV10 single point of a molecule in our DFT code, with a search for lower electronic states, 5 runs (5 to 13 atoms): 17 to 26 s each on 8 vCPUs (AMD EPYC, AMD EPYC 9755).", "r²SCAN+rVV10 search for saddles and their ends in our DFT code, with the learned potential PET-MAD choosing the steps, 4 runs (193 atoms): 1,087 to 4,743 s each on 16 vCPUs (AMD EPYC, Intel Xeon).", "search for the lowest product with the learned potential PET-MAD and D3(BJ) (193 atoms): 858 s on 16 vCPUs (AMD EPYC).", "rev-vdW-DF2 single point of a molecule in our DFT code, with a search for lower electronic states, 3 runs (5 to 13 atoms): 13 to 50 s each on 8 vCPUs (AMD EPYC 9755, Intel Xeon).", "RPBE single point of a molecule in our DFT code, with a search for lower electronic states, 3 runs (5 to 13 atoms): 12 to 14 s each on 8 vCPUs (AMD EPYC, AMD EPYC 9755, Intel Xeon).", "HSE06-D3(BJ) single point of a molecule in our DFT code, with a search for lower electronic states, 3 runs (5 to 13 atoms): 19 to 27 s each on 8 vCPUs (AMD EPYC, AMD EPYC 9755, Intel Xeon).", "rev-vdW-DF2 single point in our DFT code, with a search for lower electronic states (180 atoms): 87 s on 16 vCPUs (AMD EPYC).", "RPBE single point in our DFT code, with a search for lower electronic states (180 atoms): 76 s on 16 vCPUs (AMD EPYC).", "HSE06-D3(BJ) single point in our DFT code, with a search for lower electronic states (180 atoms): 20 s on one H200.", "rev-vdW-DF2 single points on 5 structures in our DFT code, with a search for lower electronic states (193 atoms): 797 s on 16 vCPUs (Intel Xeon).", "RPBE single points on 5 structures in our DFT code, with a search for lower electronic states (193 atoms): 768 s on 16 vCPUs (Intel Xeon).", "HSE06-D3(BJ) single points on 5 structures in our DFT code, with a search for lower electronic states (193 atoms): 101 s on one H100.", "r²SCAN+rVV10 force constants by finite differences in our DFT code, 9 runs (180 to 193 atoms): 633 to 3,202 s each on 16 vCPUs (AMD EPYC, Intel Xeon).", "r²SCAN+rVV10 force constants by finite differences in our DFT code, 3 runs (5 to 13 atoms): 102 to 747 s each on 8 vCPUs (AMD EPYC 9755, Intel Xeon).", "rev-vdW-DF2 single points on 4 structures in our DFT code, with a search for lower electronic states (193 atoms): 233 s on 16 vCPUs (AMD EPYC).", "RPBE single points on 4 structures in our DFT code, with a search for lower electronic states (193 atoms): 797 s on 16 vCPUs (Intel Xeon).", "HSE06-D3(BJ) single points on 4 structures in our DFT code, with a search for lower electronic states (193 atoms): 112 s on one H100."]}